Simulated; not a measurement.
{"formula": "Rb3CeDy2S6", "space_group": "C2/m", "property": "band gap", "method": {"name": "HSE06, without phonons or spin–orbit coupling", "program": "our DFT code", "known_error": "We have no test on such magnets, and in our tests on 44 magnetic insulators of 3d metals HSE06 missed the measured gap by 0.7 eV on average."}, "notes": ["Whether the gap is direct is judged in the zone of the magnetic cell, which is twice as large as the crystal's primitive cell and folds its bands.", "Real 4f levels can lie within the gap, and absorb light below it.", "The remaining notes are on the crystal's structure and ground state.", "Dy is calculated as trivalent, with its 4f electrons held in the core, so their moment and levels are left out. Its PAW file is pslibrary's, regenerated with an added f projector that was set by agreement with VASP.", "r²SCAN leaves the 4f electron of trivalent Ce at the Fermi level, which can make an insulator a metal. A partly filled 4f shell has several states in r²SCAN, and a calculation can end in one that is up to 0.1 eV per atom above the lowest.", "r²SCAN+rVV10 can choose the wrong magnetic order, or give one to a crystal that really has none."], "caution": "The crystal's structure or ground state is in some doubt; see the notes after the results.", "values": {"band_gap_eV": 2.95, "gap_type": "direct", "least_direct_gap_eV": 2.95}, "structure": {"cell": {"a": 7.112, "b": 12.317, "c": 7.967, "beta": 107.32}, "sites": [["Rb", "2a", 0, 0, 0], ["Rb", "4g", 0, 0.3351, 0], ["Ce", "2d", 0, 0.5, 0.5], ["Dy", "4h", 0, 0.1668, 0.5], ["S", "4i", 0.2216, 0, 0.695], ["S", "8j", 0.237, 0.3283, 0.6955]], "relaxed_in": "r²SCAN+rVV10", "starting_structure": "a calculated one from the Alexandria database"}, "ground_state": {"method": "r²SCAN+rVV10", "program": "our DFT code", "energy_above_hull_meV_per_atom": 4, "band_gap_eV": 0.77, "magnetic_order_without_the_4f_moments_of_Dy": "antiferromagnetic", "kind_of_order_is_decided_in_this_method": false}, "notes_on_the_results": {"notes": ["The remaining notes are on the crystal's structure and ground state.", "The magnetic order is undecided, since the lowest states are too close to rank with confidence. The spins lie 7.1 Å or more apart and hardly couple, so they would be paramagnetic at all but the lowest temperatures."]}, "run_times": {"this_property": ["Our DFT code, HSE06 single point with band energies (24 atoms, 12 k-points, bands at 6 k-points, spin-polarised): 8.3 min on 32 vCPUs (Intel Xeon)."]}}